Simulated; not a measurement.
{"formula": "SrZr(PO4)2", "space_group": "P-1", "property": "point defect", "of": {"defect": "Sr vacancy"}, "method": {"name": "HSE06 supercell at one k-point, with the atoms held where r²SCAN left them after a search in PBEsol, and corrected for its size", "program": "VASP 6.6.1, with our DFT code for the band gap and the permittivities, and pydefect 0.10.1 for the correction", "known_error": "This sort of defect wasn't checked systematically, but donors' levels deeper than 0.1 eV were 0.3 eV from measured ones on average, and anion vacancies' 0.5 eV; it binds localised holes less deeply than our study in r²SCAN, by up to 2 eV in the widest gaps."}, "notes": ["Charges from +4 to −2 were calculated, in a supercell of 96 atoms whose images lie 10.8 Å apart. There, at one mean-value k-point, away from Γ, VASP relaxed 66 defect structures with PBEsol, and then, with r²SCAN, the best at each charge that the defect held. A relaxation stops, often at its first step in the second functional, once it is predicted to gain under 4 meV more in the first or 8 meV in the second, and that gain is counted. One that runs out of steps may have up to 50 meV left. The size correction (after Kumagai and Oba) uses a static permittivity of 8.6 to 11.8 by axis.", "Only the nearest neighbours are listed, so longer bonds may be left out.", "The remaining notes are on the crystal's structure and ground state.", "The gap in r²SCAN is typically 20 to 30% too narrow, by our tests."], "caution": "Some of these results are doubtful; see the notes after them.", "structure": {"cell": {"a": 5.143, "b": 7.753, "c": 7.911, "alpha": 92.6, "beta": 95.97, "gamma": 90.35}, "sites": [["Sr", "2i", 0.1988, 0.0241, 0.2705], ["Zr", "2i", 0.1614, 0.5268, 0.2224], ["P", "2i", 0.2847, 0.2492, 0.872], ["P", "2i", 0.2995, 0.7098, 0.6251], ["O", "2i", 0.0617, 0.6858, 0.7281], ["O", "2i", 0.0878, 0.2574, 0.7091], ["O", "2i", 0.192, 0.4175, 0.9663], ["O", "2i", 0.2387, 0.0872, 0.961], ["O", "2i", 0.2697, 0.5803, 0.4732], ["O", "2i", 0.3105, 0.8971, 0.5778], ["O", "2i", 0.4301, 0.7266, 0.1679], ["O", "2i", 0.4518, 0.3335, 0.2594]], "relaxed_in": "r²SCAN", "starting_structure": "a calculated one from the Materials Project"}, "values": {"host_band_gap_eV": 6.1, "stable_charges": null, "transition_levels": [{"charges": "+2/0", "above_valence_band_eV": null, "below_conduction_band_eV": null}, {"charges": "0/-2", "above_valence_band_eV": 1.41, "below_conduction_band_eV": 4.68}]}, "ground_state": {"method": "r²SCAN", "program": "our DFT code", "energy_above_hull_meV_per_atom": 5, "magnetic_order": "none"}, "notes_on_the_results": {"notes": ["VASP then ran HSE06 on five of the defect's structures and on the perfect cell, with the atoms held. Those are the states that were stable in r²SCAN or might become so, and the hybrid hasn't tested any other charge. The valence-band top is the perfect cell's highest level, moved by r²SCAN's step from its k-point to the true top, and the gap of 6.1 eV is HSE06's by our DFT code.", "As the Fermi level rises through the gap, the defect's charge seems to go from +2 to 0, then −2. (+2/0) isn't settled: at a charge of +1, its electron might trap itself in so polar a crystal, and no distortion that would trap it was calculated. Whatever that state's energy, the charges +2 and 0 cross 0.39 eV above the valence-band top and 5.70 eV below the conduction-band bottom. The charge of 0 may not be stable at all, since the state at a charge of +1 may lie lower. (0/−2) lies 1.41 eV above the valence-band top and 4.68 eV below the conduction-band bottom. It takes more than one electron at once (negative U), and there the charge −1 lies 0.16 eV higher.", "Counting from the valence-band top, the study from r²SCAN's energies, in the same gap, has (+2/0) unsettled at 0.39 eV; (0/−1) unsettled at 0.50 eV; (−1/−2) at 2.19 eV. That study's energy at a charge of −1 isn't plain r²SCAN's, whose self-interaction tends to spread a carrier. The trapped hole's energy is taken from its orbital, as calculated in the same structure without that carrier.", "At a charge of −2, its 9 nearest O (at first 2.55 to 3.05 Å away) move by up to 0.3 Å outwards. At a charge of 0, one O atom nearby moves 1.4 Å, and then has 1 O at 1.51 Å and 1 P at 1.64 Å, while one other O atom moves 1.0 Å towards the site. At a charge of +2, one O atom nearby moves 2.5 Å, into the empty site, and then has 2 O at 1.49 Å, while one other O atom moves 1.5 Å away from the site.", "At a charge of 0, HSE06 leaves a force of 1.5 eV/Å, net of any in the perfect cell, on an atom, so that state might gain up to some tenths of an eV by relaxing. With self-interaction taken out, the study in r²SCAN traps a hole 2.19 eV from the valence-band top, at a charge of −1. Methods can differ by half an eV or more on such a carrier, even on one structure.", "At a charge of +4, +3, +2 and 0 at least one starting structure didn't settle, or rearranged the whole cell, and is left out. At a charge of 0 or above, the vacancy's holes can bond the anions around it in many ways. So further starting structures brought those anions together, or moved one towards the empty site. The most promising new structures, if any, were also relaxed in r²SCAN, and count where it finds them clearly lower. A still lower one isn't ruled out.", "HSE06 often makes so wide a gap too narrow, by a few tenths of an eV or, in the widest, by over 2 eV, so levels may lie further from one edge or both than is given, and one just inside the true gap may be missed."]}, "run_times": {"this_property": ["Our DFT code, r²SCAN single point (24 atoms, 36 k-points): 18 s on 4 vCPUs (Intel Xeon).", "Our DFT code, HSE06 single point with band energies (24 atoms, 16 k-points, bands at 2 k-points): 95 s on 16 vCPUs (AMD EPYC).", "Our DFT code, r²SCAN single point with band energies (24 atoms, 64 k-points, bands at 4 k-points): 11 s on 16 vCPUs (AMD EPYC).", "Our DFT code, r²SCAN DFPT Γ-point phonons, permittivity and Born charges with their ground state (24 atoms, 36 k-points, further k-points of its own for the field's response): 63 s on 16 vCPUs (AMD EPYC).", "pydefect, finite-size charge corrections, 56 runs: 2 to 5 s each on 4 vCPUs, summing to 2.4 min.", "Its runs, timed or not, include those on the perfect crystal, and the semilocal search for the defect's structures."]}}